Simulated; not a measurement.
{"formula": "Ni3Al2B2", "space_group": "Cmmm", "property": "relaxed structure and formation energy", "method": {"name": "r²SCAN", "program": "dft", "known_error": "On alloys and other crystals with few anions or none in our tests, it missed measured formation enthalpies by 0.05 eV per atom and volumes by 1.5% on average. Its competing phases and elements may have used any of our builds. Put on one zero, their energies agreed within 0.13 meV per atom in nine of ten, but about one magnetic run in fifty ended in another state."}, "notes": ["A learned potential took the relaxation's first steps, and DFT finished it. No distortion of lower symmetry was looked for, except any that an order of spins or orbitals brings, so the crystal may be unstable against one.", "The hull is built from a list of measured and predicted phases of these elements, in the same method. Most of those were relaxed by a learned potential and then loosely by DFT, which in a few left the potential's cell as it was.", "In our tests the cohesive energies of 22 transition metals missed by 0.4 eV per atom on average, and a compound carries its elements' errors in proportion.", "The states at the Fermi level are averaged over about 0.1 eV.", "A label such as Ni1 counts that element's sites, in the structure's order.", "The formation energy is relative to ferromagnetic fcc Ni, fcc Al and α-rhombohedral B.", "Our list of phases has no other structure of this formula, so none was compared."], "structure": {"cell": {"a": 2.937, "b": 16.781, "c": 2.809}, "sites": [["Ni", "2a", 0, 0, 0], ["Ni", "4i", 0, 0.1806, 0], ["Al", "4j", 0, 0.4165, 0.5], ["B", "4j", 0, 0.2778, 0.5]], "relaxed_in": "r²SCAN", "before_relaxation": {"source": "a calculated one from the Alexandria database", "space_group": "Cmmm", "cell": {"a": 2.963, "b": 16.861, "c": 2.837}, "sites": [["Ni", "2a", 0, 0, 0], ["Ni", "4i", 0, 0.1802, 0], ["Al", "4j", 0, 0.4164, 0.5], ["B", "4j", 0, 0.2777, 0.5]]}}, "values": {"formation_energy_eV_per_atom": -0.376, "energy_above_hull_meV_per_atom": 82, "cohesive_energy_eV_per_atom": 5.17, "band_gap_eV": 0.0, "states_at_fermi_level_per_eV_per_atom": 0.26, "unenhanced_sommerfeld_coefficient_mJ_per_K2_per_mol_of_atoms": 0.62, "density_g_per_cm3": 6.04, "volume_Å3_per_atom": 9.89, "magnetic_order": "none", "dimensions_of_bonding": 3, "is_polar": false, "nearest_neighbours_Å": {"B–B": 1.74, "Ni–B": 2.15, "Al–B": 2.33, "Ni–Al": 2.47}, "neighbours": {"Ni1": "8 Al at 2.47 Å and 2 Ni at 2.81 Å", "Ni2": "6 B at 2.15 Å, 4 Al at 2.61 Å and 4 Ni (2 at 2.75 and 2 at 2.81 Å)", "Al": "1 B at 2.33 Å, 8 Ni (4 at 2.47 and 4 at 2.61 Å) and 5 Al (1 at 2.80, 2 at 2.81 and 2 at 2.94 Å)", "B": "2 B at 1.74 Å (115° apart), 6 Ni at 2.15 Å and 1 Al at 2.33 Å"}, "lowest_mixture_of_other_formulas": [{"formula": "NiAl", "space_group": "Pm-3m", "share_of_atoms": 0.545, "formation_energy_eV_per_atom": -0.676, "structure_is_from": "the Materials Project"}, {"formula": "Ni12AlB8", "space_group": "Cmce", "share_of_atoms": 0.273, "formation_energy_eV_per_atom": -0.328, "structure_is_from": "the Materials Project"}, {"formula": "B", "share_of_atoms": 0.182}], "energy_above_that_mixture_meV_per_atom": 82}, "notes_on_the_results": {"notes": ["No lower state came from starting with parallel spins.", "Its electrons could fill whole bands, but these overlap the next by at least 1.72 eV."]}, "run_times": {"relaxation_and_ground_state": ["The learned potential PET-OMat, first guess at the structure, which DFT may not use (7 atoms): 13 s on 4 vCPUs (AMD EPYC).", "r²SCAN single point, 5 runs (7 atoms): from 6 s (120 k-points, spin-polarised) to 13 s (528 k-points, spin-polarised, light settings) on 4 vCPUs (Intel Xeon), summing to 52 s.", "r²SCAN relaxation (7 atoms, 640 k-points, 6 steps): 5 s on 16 vCPUs (AMD EPYC).", "r²SCAN single point with band energies (7 atoms, 630 k-points, bands at 511 k-points): 6 s on 16 vCPUs (Intel Xeon).", "Together these used 7.3 vCPU-minutes."]}}